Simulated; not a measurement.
{"material": "amorphous As₃₆Ge₅Se₅₉", "family": "infrared chalcogenide glasses", "design": {"base": "Se", "second": "Ge", "second_percent": 5, "third": "As", "third_percent": 36, "fourth": null, "fourth_percent": 0}, "nominal_atomic_percent": {"As": 36.0, "Ge": 5.0, "Se": 59.0}, "method": "One cell of this glass, which learned potentials quenched from the melt and DFT then relaxed. One cell's values scatter about the glass's. The melts were cooled under a load, which was chosen to bring six trial glasses near their measured densities. So fast a quench leaves more disorder than a real glass has, and the composition may really crystallise or unmix. VASP then calculated the cells in r²SCAN+rVV10 at one k-point, without spin. A cell counts as relaxed if no force is over 0.15 eV/Å. A learned potential proposes how the ions follow a strain or a field, and directions in which it slides are pinned. That can leave one cell's modulus a fifth too high. The moduli are Voigt's averages, an upper bound. Neighbours are counted within 0.4 Å of the sum of their covalent radii but not across four-membered rings, and their means are over the atoms. The mean bond length averages each kind of bond's median. The formation energy is from the elements' crystals and molecules, whose runs had their own cutoff and k-meshes, with no correction. The electrons' responses are plain r²SCAN's. The spectrum is of independent electrons on a finer mesh, with the empty bands raised by HSE06's shift. Tauc's line is fitted where α is 100,000 to 400,000 per cm. The index is at 1550 nm, from that spectrum alone. The index leaves out the defects' absorption, below the Tauc gap or under 0.25 eV in r²SCAN. A nearly gapless cell's index can be a fifth from the others'.", "check_against_measurements": {"summary": "Against measurements on chalcogenide films and glasses, this method's mean error, and its root-mean-square error in a change, were: density 3% low and 4% (32 cases, and 1 with no value); Young's modulus 14% low and 20% (32 cases); index 7% high and 11% (18 cases); dielectric constant κ 4% high and 24% (8 cases, and 2 with no value); Tauc gap 22% low and 29% (27 cases). Over amorphous materials of all sorts, they were 1% high and 2% for 50 bond lengths, and 1% high and 13% for 53 coordination numbers. Between like materials the Tauc gap did no better than predicting no change. There were too few cases to judge dielectric constant κ. No formation energy or thermal conductivity was compared.", "properties": {"density": {"bar": "met", "least_change_taken_as_resolved": "10%"}, "Young's modulus": {"bar": "missed, with an error in a change of 20%, against a bar of 13% and 44% for predicting no change", "least_change_taken_as_resolved": "22%"}, "refractive index": {"bar": "missed, with an error in a change of 11%, against a bar of 3.5% and 22% for predicting no change", "least_change_taken_as_resolved": "13%"}, "mean bond length": {"bar": "missed, with an error in a change of 2.7% among films, against a bar of 2% and 22% for predicting no change", "least_change_taken_as_resolved": "4%"}, "mean coordination number": {"bar": "missed, with an error in a change of 13% (15% among films), against a bar of 10% and 69% for predicting no change", "least_change_taken_as_resolved": "17%"}}, "failed": {"Tauc gap, between like materials": "an error in a change of 29%, against a bar of 9% and 24% for predicting no change"}}, "atoms_in_the_cell": {"As": 36, "Ge": 5, "Se": 59}, "density_g_per_cm3": 4.373, "youngs_modulus_gpa": 17.65, "mean_coordination": 2.46, "mean_bond_length_angstrom": 2.421, "formation_energy_ev_per_atom": -0.078, "refractive_index": 2.728, "tauc_gap_ev": 1.785, "bulk_modulus_gpa": 14.344, "shear_modulus_gpa": 6.815, "hse06_gap_between_levels_at_gamma_ev": 1.677, "failures": ["It gave no response to a field. Its Born charges missed their sum rule by over 0.1 e an atom, as a stalled run's can, and it is left out."], "structure_from_the_learned_potential": {"cubic_cell_side_angstrom": 14.17, "positions_angstrom": {"As": [[10.757, 8.684, 8.934], [10.296, 5.009, 6.109], [10.329, 7.312, 12.456], [14.09, 6.694, 11.727], [12.767, 13.956, 7.038], [8.092, 6.448, 0.83], [12.334, 12.083, 3.778], [2.046, 5.18, 9.714], [3.745, 8.796, 9.309], [6.74, 5.299, 13.14], [6.685, 1.791, 13.267], [11.211, 5.755, 2.402], [7.038, 4.759, 7.302], [1.198, 6.825, 3.117], [8.895, 12.148, 4.347], [0.332, 9.807, 10.119], [0.973, 3.121, 3.255], [3.048, 0.554, 1.58], [5.814, 9.356, 3.574], [5.454, 13.48, 8.972], [7.56, 11.139, 0.875], [5.747, 8.784, 12.55], [9.586, 0.037, 0.343], [13.551, 13.532, 10.3], [9.343, 1.478, 3.614], [13.278, 14.041, 13.712], [10.449, 12.055, 10.046], [10.954, 4.849, 9.738], [13.779, 4.436, 7.218], [7.391, 0.255, 2.594], [6.976, 6.797, 5.882], [4.132, 2.643, 8.068], [1.617, 0.304, 4.953], [10.697, 1.369, 9.816], [0.459, 7.685, 6.805], [0.824, 11.869, 11.403]], "Ge": [[5.774, 12.662, 5.359], [4.222, 14.119, 12.461], [13.573, 6.868, 14.147], [4.715, 6.559, 1.723], [0.059, 9.682, 4.234]], "Se": [[6.504, 13.567, 12.809], [8.452, 3.524, 5.821], [9.545, 4.557, 1.116], [4.083, 13.055, 6.997], [4.878, 9.263, 7.231], [6.708, 5.799, 2.677], [4.834, 11.556, 3.469], [2.142, 10.424, 8.611], [2.192, 8.702, 4.309], [13.209, 6.497, 8.405], [1.804, 13.181, 2.935], [8.979, 13.892, 9.453], [11.563, 1.802, 7.599], [6.57, 2.226, 1.497], [4.227, 4.207, 9.895], [6.164, 0.707, 4.621], [11.389, 5.133, 12.113], [13.741, 1.526, 4.502], [0.794, 3.272, 8.928], [11.661, 8.865, 11.173], [9.407, 6.658, 9.293], [1.268, 7.963, 0.98], [3.221, 5.527, 3.224], [8.949, 10.291, 9.28], [4.33, 2.253, 12.94], [6.788, 8.072, 7.913], [9.883, 11.825, 0.842], [8.017, 9.522, 2.623], [11.109, 0.482, 12.759], [10.675, 10.6, 4.708], [13.26, 11.683, 13.045], [4.444, 5.615, 13.765], [1.282, 2.163, 1.051], [12.831, 8.037, 5.22], [14.115, 11.691, 5.455], [1.488, 5.582, 6.181], [4.99, 4.05, 6.288], [9.305, 7.097, 5.32], [13.107, 4.846, 1.186], [6.208, 1.591, 8.705], [7.581, 11.432, 6.248], [0.634, 14.079, 8.354], [0.215, 0.995, 11.892], [11.648, 4.218, 4.247], [4.565, 8.922, 1.545], [11.544, 8.135, 0.223], [5.245, 10.189, 10.66], [9.144, 3.23, 9.893], [11.025, 1.037, 1.95], [2.953, 2.233, 4.327], [7.883, 9.867, 13.005], [6.782, 6.934, 11.393], [3.421, 13.744, 10.251], [1.455, 4.883, 12.044], [2.756, 13.053, 13.984], [1.527, 8.567, 11.801], [13.347, 10.476, 2.223], [9.852, 14.101, 5.374], [11.77, 11.923, 8.008]]}}, "structure_relaxed_by_dft": {"cubic_cell_side_angstrom": 14.312, "positions_angstrom": {"As": [[10.962, 8.866, 9.066], [10.253, 5.006, 6.129], [10.407, 7.49, 12.568], [14.182, 6.726, 11.919], [12.885, 14.137, 7.121], [8.092, 6.341, 0.94], [12.353, 12.15, 3.794], [1.95, 5.086, 9.785], [3.963, 8.879, 9.54], [6.726, 5.196, 13.416], [7.391, 1.452, 13.466], [11.17, 5.742, 2.435], [7.064, 4.828, 7.345], [1.148, 6.862, 3.238], [8.971, 12.212, 4.374], [0.445, 9.933, 10.358], [0.993, 3.276, 3.289], [3.09, 0.87, 1.525], [5.801, 9.487, 3.63], [5.597, 13.632, 8.862], [7.754, 11.102, 0.953], [6.004, 8.705, 12.827], [9.727, 14.096, 0.443], [13.782, 13.432, 10.439], [9.477, 1.447, 3.646], [13.344, 14.277, 13.772], [10.532, 12.311, 10.068], [11.066, 5.02, 9.855], [13.743, 4.726, 7.354], [7.488, 0.236, 2.665], [7.03, 6.963, 6.029], [4.088, 2.608, 7.973], [1.608, 0.314, 4.779], [10.77, 1.494, 9.926], [0.419, 7.903, 6.9], [1.076, 11.969, 11.635]], "Ge": [[5.77, 12.786, 5.328], [4.592, 0.158, 12.396], [13.639, 6.861, 0.046], [4.697, 6.642, 1.804], [14.289, 9.796, 4.293]], "Se": [[6.679, 13.488, 12.972], [8.365, 3.589, 5.741], [9.507, 4.427, 1.26], [4.093, 13.127, 6.995], [5.169, 9.579, 7.555], [6.665, 5.862, 2.811], [4.908, 11.723, 3.385], [2.29, 10.457, 8.839], [2.109, 8.789, 4.387], [13.439, 6.765, 8.675], [1.864, 13.451, 2.676], [8.985, 14.179, 9.715], [11.675, 1.837, 7.697], [6.52, 1.993, 1.35], [3.996, 3.843, 10.058], [6.202, 0.713, 4.648], [11.419, 5.268, 12.248], [13.884, 1.59, 4.405], [0.542, 3.319, 8.92], [11.786, 9.069, 11.353], [9.568, 6.857, 9.379], [1.2, 7.95, 1.066], [3.225, 5.641, 3.357], [9.114, 10.501, 9.24], [5.409, 2.383, 12.406], [6.984, 8.186, 8.116], [10.096, 11.737, 0.949], [8.047, 9.484, 2.73], [11.087, 0.193, 12.867], [10.743, 10.642, 4.794], [13.656, 11.889, 13.31], [4.438, 5.57, 14.034], [1.283, 2.433, 1.031], [12.894, 8.15, 5.308], [14.206, 11.877, 5.415], [1.397, 5.759, 6.346], [4.911, 4.291, 6.433], [9.314, 7.141, 5.333], [13.099, 4.846, 1.249], [6.234, 1.609, 8.414], [7.562, 11.551, 6.252], [0.605, 14.047, 8.444], [14.269, 1.034, 11.84], [11.748, 4.331, 4.333], [4.533, 9.006, 1.616], [11.635, 8.191, 0.246], [5.344, 10.214, 11.052], [9.254, 3.375, 9.908], [11.146, 0.919, 1.978], [2.966, 2.285, 4.298], [8.114, 9.89, 13.197], [6.912, 6.802, 11.635], [3.663, 13.836, 10.297], [1.386, 4.87, 12.142], [2.815, 13.8, 13.83], [1.558, 8.544, 11.965], [13.414, 10.547, 2.26], [9.932, 14.175, 5.4], [11.576, 12.242, 7.886]]}}, "run_times": ["melt and quench on a learned NEP in LAMMPS, and an anneal on PET-MAD-S 1.6, 6 runs (100 atoms): 902 to 1,529 s each on 4 vCPUs (AMD EPYC).", "r²SCAN+rVV10 relaxation in VASP, 6 runs (100 atoms): 300 to 1,027 s each on 16 vCPUs (AMD EPYC, Intel Xeon).", "r²SCAN response to a field in VASP, 4 runs (100 atoms): 1,393 to 4,289 s each on 16 vCPUs (AMD EPYC).", "r²SCAN+rVV10 elastic constants in VASP, 6 runs (100 atoms): 571 to 1,247 s each on 16 vCPUs (AMD EPYC, Intel Xeon).", "HSE06 levels in VASP, 4 runs (100 atoms): 153 to 244 s each on 16 vCPUs (AMD EPYC, Intel Xeon).", "r²SCAN optical spectrum in VASP, 4 runs (100 atoms): 407 to 976 s each on 16 vCPUs (AMD EPYC, Intel Xeon).", "r²SCAN+rVV10 force constants in VASP, 3 runs (100 atoms): 370 to 623 s each on 16 vCPUs (AMD EPYC)."]}